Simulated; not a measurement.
{"material": "anatase TiO₂ with 1 Ga for Ti and 1 Cl for O in 8 formula units, in the lowest arrangement found, stress-free", "wanted": "its permittivity, soft modes and gap, as a capacitor's dielectric", "series": ["anatase TiO₂ with 1 M for Ti and 1 Cl for O in 8 formula units, in the lowest arrangement found, stress-free: M changes", "anatase TiO₂ with 1 Ga for Ti in 8 formula units, made neutral, in the lowest arrangement found, stress-free: what makes it neutral changes", "anatase TiO₂ with n times 1 Ga for Ti and 1 Cl for O, in the lowest arrangement found, stress-free: the share changes"], "method": "Plane-wave PAW DFT in VASP 6.6.1 (a patched build, r10 and r13), at 0 K and without spin, in a neutral periodic cell, Ti₇GaO₁₅Cl. It has a cutoff of 600 eV, mostly the GW potentials, a correction for Pulay stress, and 8 k-points, moved a quarter of a step off Γ. The learned potential PET-MAD relaxed all 5 distinct arrangements of the added and missing atoms. It then searched for distortions from 184 shaken starts, and PBEsol relaxed its lowest 5 minima and went on from the lowest. The arrangements had two searches, of which the second and longer favoured symmetric ones, and replaced the first only if PBEsol put it 3 meV per formula unit lower. Each functional relaxed the atoms and the lattice itself, and went on downhill wherever a vibration at Γ was unstable, alone or with a strain, whose stiffness was taken from the learned potential. So only distortions with this cell's period were tried. PBEsol had put 2 other forms of the anatase cell, with up to 5.1% less volume, within 13 meV per formula unit of its own, so r²SCAN+rVV10 and the LDA then relaxed them too. Since the functionals then had different forms of the anatase cell, r²SCAN+rVV10, PBEsol and the LDA each relaxed another functional's form too. That gave no minimum of this phase over 0.5 meV per formula unit below the one that each functional already had, which may be such a form itself. Each functional's values are for the lowest minimum of this phase that it reached, to within 0.5 meV per formula unit, and any force constants that it takes from PBEsol are for PBEsol's own relaxation of that form or of its start. Force constants are by central differences: along all 69 directions in PBEsol, and along the soft and polar ones (20 in r²SCAN+rVV10 and 17 in the LDA) in the others, with PBEsol's between the rest. Optical permittivities and Born charges are by perturbation theory, which VASP doesn't have for meta-GGAs. So each permittivity that is labelled r²SCAN+rVV10 has that functional's structure and forces, but PBEsol's optical part and Born charges on that structure. For fields of 1 MV/cm, the atoms are relaxed at fixed strain under the field's forces on their zero-field Born charges, with the symmetry that the field leaves. Gaps are on a finer mesh through Γ. A hybrid's is for the r²SCAN+rVV10 structure, as PBEsol's gap there plus the hybrid's change from it on a coarse mesh. The dielectric-dependent hybrid is PBE0 with its share of exact exchange set to 1 over PBEsol's mean optical permittivity there. In r²SCAN+rVV10 the force on an atom of Ga has a numerical ripple as it crosses the real-space grid. That was measured by sliding the whole crystal rigidly, at one k-point, and taken off the force constants, though some of it remains in the structure and in the values in a field. ", "definitions": "Permittivities are relative and at fixed strain, for one domain with classical ions at 0 K, and have no part from moving walls, hopping defects or carriers. a, b and c are the conventional axes of the ideal anatase structure, as this cell deforms them. Where it shears them, values along a, b and c are along the three perpendicular directions that lie nearest to them. A mean is a third of the trace. A numerical range is for every force constant being 0.1 eV/Å² stiffer or softer, and a permittivity is given as over a value where a direction that carries a dipole is too flat to resolve. The permittivity between two fields is the change in electric displacement over the change in field, each applied to the relaxed cell. An axis's soft mode is the lowest transverse vibration that gives at least a tenth of the ions' permittivity along it, or else the one that gives most. Where several give about a tenth, a slight change in the forces can change which that is. A negative frequency is an imaginary one. A polar distortion is one that allows a polarisation which the ions on their ideal sites wouldn't, and may be only a dopant's off-centring. Shifts are from the nearest ideal sites, less the anions' mean shift. Their polarisation has no part from the electrons, and includes that of the atoms that move around a dopant or vacancy, which isn't ferroelectricity. Space groups hold within 0.012 Å, and coordinations are Hoppe's effective ones. A cell's framework is the bonds of the cations on Ti's sites, up to 1.3 times each one's mean length. The cell counts as its phase while it keeps most of the ideal framework's bonds, gains few others, and keeps roughly its shape, so it may be tilted, distorted, or rebuilt around a dopant.", "known_errors": ["Against measurements, where the first method is judged by marks that were set beforehand. In these checks alone, a cell with any polar distortion counts as having a 1/ε of 0, since none of the measured crystals is ferroelectric.", "1/ε of rutile, anatase, SnO₂ and GeO₂ at room temperature, in r²SCAN+rVV10, PBEsol and the LDA: 7 values are off by a mean 27%, 31% and 21%, or with signs −23%, −31% and −19% (mark 20%). That misses.", "1/ε of rutile, titanates and BaZrO₃ under 50 K, in r²SCAN+rVV10, PBEsol and the LDA: 6 values are off by a mean 32%, 49% and 31%, or with signs −27%, −49% and −2.7% (mark 20%). That misses.", "1/ε between undoped oxides or their axes, in r²SCAN+rVV10, PBEsol and the LDA: 20 changes are off by 23%, 24% and 26% of their mean size (mark 50%); the sign is right in 20, 20 and 20 of 20 (mark 80%). That passes. Scored again afterwards, with each polar cell's own permittivity: 20 changes are off by 24%, 26% and 26% of their mean size; the sign is right in 20, 19 and 20 of 20.", "1/ε with doping or alloying, in rutile, perovskites and MgO, where Al in rutile has only a sign, in r²SCAN+rVV10, PBEsol and the LDA: 7 changes are off by 132%, 122% and 136% of their mean size (mark 50%); the sign is right in 8, 5 and 7 of 10 (mark 80%). That misses. Scored again afterwards, with each polar cell's own permittivity: 7 changes are off by 62%, 72% and 63% of their mean size; the sign is right in 8, 6 and 7 of 10.", "SrTiO₃'s permittivity between ±1 MV/cm at room temperature, from a fit that is probably extrapolated, and which of two directions in rutile a field lowers more, in r²SCAN+rVV10, PBEsol and the LDA: 1 value is off by 39%, 54% and 17%, or with signs 39%, 54% and 17% (mark 30%); the sign is right in 1, 1 and 1 of 1 (mark 100%). That misses.", "Undoped oxides' soft modes at room temperature, in r²SCAN+rVV10, PBEsol and the LDA: 11 values are off by a mean 17%, 27% and 15%, or with signs −14%, −27% and −9% (mark 15%). That misses.", "Undoped oxides' lattice constants at room temperature, in r²SCAN+rVV10, PBEsol and the LDA: 12 values are off by a mean 0.2%, 0.3% and 1.2%, or with signs −0.2%, −0.3% and −1.2% (mark 0.5%). That passes.", "Undoped oxides' optical permittivity, which for the first method is PBEsol's on its structure, in r²SCAN+rVV10, PBEsol and the LDA: 7 values are off by a mean 15%, 16% and 15%, or with signs 15%, 16% and 15% (mark 10%). That misses.", "Undoped oxides' gaps, mostly optical ones, in HSE06, the dielectric-dependent hybrid, r²SCAN+rVV10, PBEsol and the LDA: 18 values are off by a mean 8%, 6%, 29%, 42% and 40%, or with signs −2.6%, 3.0%, −29%, −42% and −40% (mark 10%); 11 changes are off by 38%, 20%, 38%, 48% and 43% of their mean size (mark 50%); the sign is right in 10, 11, 10, 9 and 10 of 11 (mark 80%). That passes.", "A ferroelectric cell's permittivity is that of one frozen domain. So a dopant or strain that makes it more polar can lower it here, and yet raise it at room temperature, by bringing the Curie point nearer. No such permittivity has a check against measurements.", "A finer k-mesh moved a soft mode's force constant by up to 0.1 eV/Å² in rutile, anatase and SrTiO₃, which is about 3% of a permittivity of 100, and 30% of one of 1,000. Equivalent axes can differ by as much. Four cases were repeated whole on finer meshes, which moved their gaps by under 1%.", "In the first 63 repeats in Quantum ESPRESSO, with other potentials, PBEsol's 1/ε differed by a median 3%. Soft crystals differed more: KTaO₃'s permittivity was about 330 here and 2,500 there, and BaO's 109 and 75.", "A doped cell is one arrangement, and not an average over them. So the arrangement, and the cell's shape, can decide the sign of a change, and of a trend with the share.", "The learned potential slightly favours polar forms. Of the first 135 cells that were searched again from another seed, two ended lower, by 1 and 4 meV per formula unit. "], "doubts": ["Some of these results are doubtful; see the notes after them."], "static_permittivity_along_a_b_c": {"r²SCAN+rVV10": [28.0, 17.3, 20.6], "PBEsol": [28.4, 17.9, 21.0], "LDA": [58.8, 40.4, 27.1]}, "mean_static_permittivity": {"r²SCAN+rVV10": 22.0, "PBEsol": 22.5, "LDA": 42.1}, "principal_static_permittivities": {"r²SCAN+rVV10": [17.0, 20.7, 28.1], "PBEsol": [17.7, 21.1, 28.5], "LDA": [23.6, 39.9, 62.8]}, "optical_permittivity_along_a_b_c": {"PBEsol on the r²SCAN+rVV10 structure": [5.98, 5.28, 5.57], "PBEsol": [5.91, 5.21, 5.52], "LDA": [6.3, 6.52, 6.01]}, "along each form's most polarisable axis (a in r²SCAN+rVV10 and PBEsol, by PBEsol's values; a in the LDA)": {"static_permittivity's_numerical_range": {"r²SCAN+rVV10": [27.6, 28.7], "PBEsol": [27.9, 29.5], "LDA": [56.7, 61.4]}, "permittivity_between_fields_of_±1_MV_per_cm": {"r²SCAN+rVV10": 28.0, "PBEsol": 28.4, "LDA": 60.1}, "polarisation_gained_in_each_field_uC_per_cm2": {"r²SCAN+rVV10": [2.38, 2.4], "PBEsol": [2.41, 2.44], "LDA": [4.69, 5.79]}, "energy_stored_in_each_field_J_per_cm3": {"r²SCAN+rVV10": [1.18, 1.2], "PBEsol": [1.2, 1.22], "LDA": [2.27, 2.99]}}, "soft_mode_along_a_b_c_per_cm": {"r²SCAN+rVV10": [266, 291, 381], "PBEsol": [258, 275, 397], "LDA": [66, 267, 345]}, "its_share_of_the_ions'_permittivity": {"r²SCAN+rVV10": [0.17, 0.11, 0.11], "PBEsol": [0.14, 0.14, 0.17], "LDA": [0.19, 0.3, 0.21]}, "the_cell's_lowest_and_highest_optical_vibration_per_cm": {"PBEsol": [46, 834]}, "gap_eV": {"r²SCAN+rVV10": 2.9, "PBEsol": 2.53, "LDA": 2.02, "HSE06": 4.04, "dielectric-dependent hybrid": 4.12}, "dielectric-dependent_hybrid's_share_of_exact_exchange": 0.178, "space_group": {"r²SCAN+rVV10": "P1, with a polar distortion", "PBEsol": "P1, with a polar distortion", "LDA": "P1, with a polar distortion"}, "a_b_c_A": {"r²SCAN+rVV10": [3.689, 4.268, 9.328], "PBEsol": [3.685, 4.294, 9.361], "LDA": [3.833, 3.734, 9.542]}, "angles_deg": {"r²SCAN+rVV10": [90.2, 89.9, 90.2], "PBEsol": [90.4, 89.9, 90.2], "LDA": [90.5, 90.2, 90.2]}, "volume_per_formula_unit_A3": {"r²SCAN+rVV10": 36.71, "PBEsol": 37.02, "LDA": 34.15}, "mean_polar_shift_of_Ti_along_a_b_c_A": {"r²SCAN+rVV10": [0.016, -0.163, -0.023], "PBEsol": [0.015, -0.169, -0.021], "LDA": [0.007, -0.051, 0.037]}, "polarisation_of_the_ions'_shifts_by_formal_charges_uC_per_cm2": {"r²SCAN+rVV10": 16.8, "PBEsol": 17.5, "LDA": 7.2}, "what_explains_them_in_r²SCAN+rVV10": {"by_element": {"Ga": {"mean_bond_A": 1.913, "shortest_bond_A": 1.875, "coordination": 4.2, "largest_shift_A": 0.63, "mean_PBEsol_born_charge_along_a_b_c_e": [3.87, 3.01, 3.82]}, "Ti": {"mean_bond_A": 1.908, "shortest_bond_A": 1.797, "coordination": 5.0, "largest_shift_A": 0.4, "mean_PBEsol_born_charge_along_a_b_c_e": [6.04, 5.01, 5.31]}, "Cl": {"largest_shift_A": 0.23, "mean_PBEsol_born_charge_along_a_b_c_e": [-0.48, -2.51, -1.09]}, "O": {"largest_shift_A": 0.32, "mean_PBEsol_born_charge_along_a_b_c_e": [-3.04, -2.37, -2.66]}}, "framework's_bonds": {"ideal": 48, "lost": 4, "new": 0}, "valence_edge": {"over_the_mean_potential_at_the_oxygen_cores_eV": 122.28, "elements'_shares": {"O": 0.68, "Cl": 0.27}}, "conduction_edge": {"over_the_mean_potential_at_the_oxygen_cores_eV": 125.17, "elements'_shares": {"Ti": 0.96}}}, "changes": {"from": "anatase TiO₂, stress-free", "1000 over the mean static permittivity": {"r²SCAN+rVV10": 24.5, "PBEsol": 25.2, "LDA": 1.3, "methods_agree_on_the_sign": "yes"}, "the permittivity between fields of ±1 MV/cm along the most polarisable axis": {"r²SCAN+rVV10": -29.3, "PBEsol": -34.2, "LDA": 7.0, "methods_agree_on_the_sign": "no"}, "the gap, in eV": {"r²SCAN+rVV10": 0.35, "PBEsol": 0.39, "LDA": -0.09, "HSE06": 0.35, "dielectric-dependent hybrid": 0.62, "methods_agree_on_the_sign": "no"}}, "r²SCAN+rVV10_structure": {"cell_A": [[3.681, 4.261, -0.001], [3.696, -4.275, 0.009], [-0.01, 0.017, -9.328]], "fractional_positions": {"Ga": "0.0706 0.4283 0.5221", "Ti": "0.5110 0.9966 0.5054; 0.2959 0.2148 0.2435; 0.9764 0.0198 0.9910; 0.2075 0.7824 0.7523; 0.7260 0.2807 0.7644; 0.7224 0.7860 0.2567; 0.4569 0.5450 0.9921", "Cl": "0.9724 0.4720 0.2776", "O": "0.0287 0.4727 0.7272; 0.9898 0.9787 0.7869; 0.5177 0.0177 0.2741; 0.2649 0.2418 0.0316; 0.2784 0.2253 0.4504; 0.4877 0.0097 0.7144; 0.0126 0.9891 0.2063; 0.2438 0.7417 0.5430; 0.2432 0.7485 0.9568; 0.5256 0.5000 0.7978; 0.7610 0.2499 0.5502; 0.7366 0.7598 0.0350; 0.7152 0.7844 0.4511; 0.7744 0.2369 0.9615; 0.4813 0.5182 0.2086"}}, "notes_on_the_results": {"doubts": ["The anatase cell ends in another form in the LDA than in r²SCAN+rVV10 and PBEsol, so their values are for different structures, in which some distances differ by about 2.0 Å or more, even at one volume.", "The functionals end in different forms of the anatase cell, whose framework's bonds number 44 in r²SCAN+rVV10, 44 in PBEsol and 48 in the LDA.", "The functionals differ more than twofold on the static permittivity along each form's most polarisable axis (a in r²SCAN+rVV10 and PBEsol, by PBEsol's values; a in the LDA).", "The functionals differ more than twofold on the polarisation of its ions' shifts, so their static permittivities are for different states.", "In the LDA the cell is polar, so its permittivity may be a frozen ferroelectric's, and far from that at room temperature."]}, "run_times": ["a search with the learned potential PET-MAD (24 atoms): 86 s on 16 vCPUs (Intel Xeon).", "a search with the learned potential PET-MAD (24 atoms): 249 s on 32 vCPUs (AMD EPYC).", "PBEsol relaxation in VASP, 8 runs (24 atoms): 151 to 544 s each on 16 vCPUs (AMD EPYC, Intel Xeon).", "PBEsol forces on displaced atoms in VASP, 12 runs (24 atoms): 778 to 1,499 s each on 16 vCPUs (AMD EPYC, Intel Xeon).", "r²SCAN+rVV10 relaxation in VASP, 5 runs (24 atoms): 482 to 1,406 s each on 16 vCPUs (AMD EPYC).", "PBEsol permittivity and Born charges by perturbation theory in VASP, 3 runs (24 atoms): 527 to 713 s each on 16 vCPUs (AMD EPYC, Intel Xeon).", "r²SCAN+rVV10 forces on displaced atoms in VASP, 7 runs (24 atoms): 667 to 1,734 s each on 16 vCPUs (AMD EPYC, Intel Xeon).", "r²SCAN+rVV10 forces on a crystal that slides across the grid in VASP, 2 runs (24 atoms): 331 to 847 s each on 16 vCPUs (AMD EPYC).", "LDA relaxation in VASP, 5 runs (24 atoms): 143 to 385 s each on 16 vCPUs (AMD EPYC, Intel Xeon).", "LDA forces on displaced atoms in VASP, 6 runs (24 atoms): 190 to 646 s each on 16 vCPUs (AMD EPYC, Intel Xeon).", "r²SCAN+rVV10 relaxation under constant forces in VASP, 2 runs (24 atoms): 744 to 996 s each on 16 vCPUs (Intel Xeon).", "r²SCAN+rVV10 levels on a fine mesh in VASP (24 atoms): 622 s on 16 vCPUs (AMD EPYC).", "PBEsol relaxation under constant forces in VASP, 2 runs (24 atoms): 140 to 239 s each on 16 vCPUs (AMD EPYC, Intel Xeon).", "PBEsol levels on a fine mesh in VASP, 2 runs (24 atoms): 321 to 333 s each on 16 vCPUs (AMD EPYC).", "LDA permittivity and Born charges by perturbation theory in VASP (24 atoms): 575 s on 16 vCPUs (AMD EPYC).", "LDA relaxation under constant forces in VASP, 2 runs (24 atoms): 211 to 232 s each on 16 vCPUs (AMD EPYC).", "LDA levels on a fine mesh in VASP (24 atoms): 288 s on 16 vCPUs (AMD EPYC).", "HSE06 single point in VASP (24 atoms): 687 s on 32 vCPUs (Intel Xeon).", "dielectric-dependent hybrid single point in VASP (24 atoms): 647 s on 32 vCPUs (Intel Xeon)."]}